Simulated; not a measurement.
{"formula": "Ca7In2Ga", "space_group": "C2/c", "property": "Bader charges", "method": {"name": "r²SCAN, with Bader's analysis of the density", "program": "our DFT code", "known_error": "In our tests on over 100 crystals, our DFT code's and VASP's mean charges of an element differed by 0.01 e in the median, and by about 0.3 e at most, in perchlorates, where our DFT code's match a calculation with all the electrons."}, "notes": ["A Bader charge is not an oxidation state: in a salt it's usually smaller, and in an alloy it also counts how the atoms share the space.", "Our own script averages the atoms' charges, and gives any maximum of the density on a bond between two like atoms of a non-metal or metalloid to those atoms.", "Electrons between the atoms, as in an electride, count as an atom's unless the density has a maximum there."], "caution": "The crystal's structure or ground state is in some doubt; see the notes after the results.", "structure": {"cell": {"a": 17.333, "b": 8.342, "c": 10.685, "beta": 120.76}, "sites": [["Ca", "4e", 0, 0.1082, 0.25], ["Ca", "8f", 0.0944, 0.3241, 0.5954], ["Ca", "8f", 0.1391, 0.2348, 0.9969], ["Ca", "8f", 0.1978, 0.3881, 0.3615], ["In", "8f", 0.1935, -0.0007, 0.7973], ["Ga", "4e", 0, 0.4944, 0.25]], "relaxed_in": "r²SCAN", "starting_structure": "a calculated one from the Alexandria database"}, "values": {"mean_charges_e": {"Ca": 1.23, "In": -2.85, "Ga": -2.91}, "mean_basin_volumes_Å3": {"Ca": 19.1, "In": 67.9, "Ga": 62.4}}, "ground_state": {"method": "r²SCAN", "program": "our DFT code", "energy_above_hull_meV_per_atom": 68, "magnetic_order": "ferromagnetic"}, "notes_on_the_results": {"notes": ["The remaining notes are on the crystal's structure and ground state.", "DFT often gives a metal weak moments that the real one lacks, so this one's may not be real."]}, "run_times": {"this_property": ["Our DFT code, r²SCAN single point with Bader charges, 2 runs (20 atoms, 144 k-points, spin-polarised): 2.9 to 4.1 min each on 16 vCPUs (Intel Xeon)."]}}